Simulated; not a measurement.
{"formula": "ScAsO4", "space_group": "I4_1/amd", "property": "Seebeck coefficient against doping and temperature", "of": {"carriers": "electrons"}, "method": {"name": "Boltzmann equation at a constant relaxation time, on HSE06's bands with spin–orbit coupling, as our own script fitted them to its levels and r²SCAN's", "program": "The DFT code and BoltzTraP2 26.3.1"}, "notes": ["BoltzTraP2 interpolated the bands from 119 k-points that symmetry leaves distinct, and misses further points near the edges by about 1 meV.", "Each mass is that of one parabolic band with as many electrons and the same conductivity or Seebeck coefficient.", "The values without an axis are for grains of all orientations side by side.", "While one sign of carrier conducts, the coefficient depends on how the relaxation time changes with energy, and not on its length. The second set of values has scattering in proportion to the density of states, which in doped crystals missed measurements by more, nearly always falling short, and sometimes had the wrong sign.", "Doping only moves the Fermi level in the static crystal's bands, which is crude at 10²¹ per cm³. Phonon drag and polarons are left out, and whether the crystal can be so doped or so heated isn't calculated.", "The remaining notes are on the crystal's structure and ground state.", "The gap in r²SCAN is typically 20 to 30% too narrow, by our tests."], "caution": "Some of these results are doubtful; see the notes after them.", "values": {"net_doping_per_cm3": [1e+18, 1e+19, 1e+20, 1e+21], "seebeck_coefficient_microvolt_per_K": {"300 K": [-414, -222, -75, -41], "600 K": [-510, -315, -144, -75], "900 K": [-583, -387, -209, -104]}, "seebeck_coefficient_with_scattering_by_density_of_states_microvolt_per_K": {"300 K": [-362, -176, -44, -11], "600 K": [-450, -255, -83, -11], "900 K": [-502, -305, -121, -15]}, "seebeck_coefficient_by_axis_microvolt_per_K": {"a": {"300 K": [-414, -222, -75, -41], "600 K": [-510, -315, -145, -77], "900 K": [-584, -388, -210, -108]}, "c": {"300 K": [-414, -222, -75, -40], "600 K": [-510, -315, -144, -73], "900 K": [-582, -386, -207, -99]}}, "conductivity_over_relaxation_time_1e18_per_ohm_m_s": {"300 K": [0.051, 0.5, 4.6, 34], "600 K": [0.047, 0.47, 4.4, 34], "900 K": [0.044, 0.43, 4.1, 32]}, "conductivity_over_relaxation_time_by_axis_1e18_per_ohm_m_s": {"a": {"300 K": [0.048, 0.48, 4.4, 33], "600 K": [0.045, 0.45, 4.2, 32], "900 K": [0.041, 0.41, 3.9, 31]}, "c": {"300 K": [0.055, 0.55, 5.1, 37], "600 K": [0.052, 0.52, 4.9, 36], "900 K": [0.048, 0.47, 4.5, 34]}}, "fermi_level_above_the_conduction_band_bottom_eV": {"300 K": [-0.06, 0.01, 0.13, 0.43], "600 K": [-0.18, -0.05, 0.11, 0.41], "900 K": [-0.32, -0.14, 0.07, 0.39]}, "conductivity_mass_in_electron_masses": {"300 K": [0.56, 0.56, 0.61, 0.82], "600 K": [0.59, 0.6, 0.64, 0.84], "900 K": [0.65, 0.65, 0.68, 0.88]}, "seebeck_mass_in_electron_masses": {"300 K": [0.54, 0.54, 0.56, 1.4], "600 K": [0.57, 0.57, 0.62, 1.3], "900 K": [0.67, 0.67, 0.74, 1.3]}, "highest_power_factor_over_relaxation_time_1e10_W_per_m_K2_s": {"300 K": 5.7, "600 K": 19, "900 K": 35}, "doping_at_that_power_factor_per_cm3": {"300 K": 1e+21, "600 K": 1e+21, "900 K": 1e+21}, "seebeck_coefficient_at_that_power_factor_microvolt_per_K": {"300 K": -41, "600 K": -75, "900 K": -104}, "with_a_coefficient_of_at_least_100_microvolt_per_K": {"highest_power_factor_over_relaxation_time_1e10_W_per_m_K2_s": {"300 K": 3.0, "600 K": 12}, "doping_at_that_power_factor_per_cm3": {"300 K": 3e+19, "600 K": 3e+20}, "seebeck_coefficient_at_that_power_factor_microvolt_per_K": {"300 K": -136, "600 K": -100}}, "gap_of_these_bands_eV": 6.0}, "structure": {"origin_choice": 2, "cell": {"a": 6.725, "c": 6.119}, "sites": [["Sc", "4a", 0, 0.75, 0.125], ["As", "4b", 0, 0.25, 0.375], ["O", "16h", 0, 0.0631, 0.1918]], "relaxed_in": "r²SCAN", "starting_structure": "a calculated one from the Materials Project"}, "ground_state": {"method": "r²SCAN", "program": "dft", "energy_above_hull_meV_per_atom": 0, "magnetic_order": "none"}, "notes_on_the_results": {"notes": ["The bands are r²SCAN's, corrected by a fit to HSE06's own levels at 44 k-points. Near the edges the fit misses a point that is left out of it by about 7 meV, on average.", "The bands have a gap of 6.00 eV, against a gap of 4.70 eV in r²SCAN with spin–orbit coupling.", "Within 0.3 eV of their bottom, the conduction bands have minima at Γ (one valley) and at a point near k = (0, 0, 0.69) (2 valleys, 0.28 eV higher). Here k is in the reciprocal axes of the conventional cell. Valleys with a barrier of under 15 meV between them count as one.", "The highest power factor is sought among the dopings of 10¹⁷ to 10²¹ per cm³ that give the coefficient the carriers' own sign, and leave the Fermi level within 0.5 eV of the gap. At 300, 600 and 900 K it is still rising at one of those limits. At 300 and 600 K its coefficient is under 100 μV/K in size, so the carriers' own conduction of heat would leave a poor thermoelectric."], "on_the_method": {"known_error": "In our only tests with gaps over 1 eV in r²SCAN, on three oxides and TiCoSb, whose gaps reach 2.2 eV, it fell short of all 14 measured coefficients, typically by a third."}}, "run_times": {"this_property": ["r²SCAN+SOC single point with band energies, 3 runs (12 atoms, 4×4×4 k-mesh): from 10 s (bands at 36 k-points) to 20 s (bands at 100 k-points) on 16 vCPUs (AMD EPYC), summing to 40 s.", "r²SCAN+SOC single point with band energies (12 atoms, 4×4×4 k-mesh, bands at 6 k-points): 14 s on 4 vCPUs (AMD EPYC).", "Gaussian-process model of a hybrid's correction to the bands, 3 runs: 1 to 2 s each on 4 vCPUs (Intel Xeon), summing to 4 s.", "HSE06+SOC single point with band energies, 2 runs (12 atoms, 3×3×3 k-mesh, light settings): 62 s (bands at 17 k-points) and 92 s (bands at 21 k-points) on 16 vCPUs (AMD EPYC).", "BoltzTraP2, band interpolation and Boltzmann transport (12 atoms, 11 bands, 119 irreducible k-points): 8 s on 4 vCPUs (Intel Xeon).", "BoltzTraP2, band interpolation and search for valleys (12 atoms, 11 bands, 119 irreducible k-points): 2 s on 4 vCPUs (Intel Xeon).", "Together these used 54 vCPU-minutes."]}}